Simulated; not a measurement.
{"formula": "Ni3IrGa", "space_group": "P2_1/c", "property": "electric field gradients and quadrupole couplings", "method": {"name": "r²SCAN", "program": "our DFT code", "known_error": "These runs use our DFT code's usual PAW data, as the ground state did."}, "notes": ["The gradients are for atoms at rest. Vzz is the tensor's principal value of largest size. A coupling is the size of eQVzz/h, for the isotope's tabulated quadrupole moment Q (Stone, IAEA, INDC(NDS)-0833, 2021). A site's number counts its element's sites in the structure's order.", "Spin–orbit coupling is left out, which can move the gradients at and beside Ir. In our tests it moved some heavy elements' by next to nothing, and Bi's in Bi₂Se₃ by over half.", "The gradients are those of the magnetic state, whose order, uneven filling of the orbitals or slight distortion can give a site a gradient or an asymmetry that the structure's symmetry forbids. Where it makes a site's atoms differ, the largest is given. An NQR line leaves out the hyperfine field of that order, which would split it.", "The remaining notes are on the crystal's structure and ground state.", "r²SCAN can give a metal moments that are too large, or that the real one lacks, and can choose the wrong order."], "caution": "Some of these results are doubtful; see the notes after them.", "structure": {"cell": {"a": 6.268, "b": 5.13, "c": 8.516, "beta": 119.22}, "sites": [["Ni", "4e", -0.0011, 0.1236, 0.2497], ["Ni", "4e", 0.1976, 0.6188, 0.0444], ["Ni", "4e", 0.3978, 0.1307, 0.851], ["Ir", "4e", 0.1987, 0.1254, 0.0487], ["Ga", "4e", 0.3883, 0.6384, 0.8417]], "relaxed_in": "r²SCAN", "starting_structure": "a calculated one from the Alexandria database"}, "values": {"sites": {"Ni1": {"Vzz_1e21_V_per_m2": -0.99, "asymmetry": 0.76, "isotope": "61Ni", "quadrupole_coupling_size_MHz": 3.9, "highest_NQR_line_MHz": 2.13}, "Ni2": {"Vzz_1e21_V_per_m2": 1.53, "asymmetry": 0.2, "isotope": "61Ni", "quadrupole_coupling_size_MHz": 5.99, "highest_NQR_line_MHz": 3.02}, "Ni3": {"Vzz_1e21_V_per_m2": -0.77, "asymmetry": 0.57, "isotope": "61Ni", "quadrupole_coupling_size_MHz": 3.03, "highest_NQR_line_MHz": 1.59}, "Ir": {"Vzz_1e21_V_per_m2": 7.03, "asymmetry": 0.71, "Vzz_axis": "at 75° to its shortest bond (to Ni)", "isotope": "191Ir", "quadrupole_coupling_size_MHz": 139, "highest_NQR_line_MHz": 74.9}, "Ga": {"Vzz_1e21_V_per_m2": 4.18, "asymmetry": 0.66, "isotope": "69Ga", "quadrupole_coupling_size_MHz": 17.3, "highest_NQR_line_MHz": 9.26}}}, "ground_state": {"method": "r²SCAN", "program": "our DFT code", "energy_above_hull_meV_per_atom": 56, "magnetic_order": "ferromagnetic"}, "notes_on_the_results": {"notes": ["By Löwdin's projections in our DFT code, Ir's d orbitals hold 8.05 electrons, and dxy + dx²−y² − (dxz + dyz)/2 − dz² is +0.16, with z along the axis of Vzz. These counts move charge from anions to cations, so they compare only between sites with like neighbours, and to about 0.03 electron. A positive imbalance makes Vzz more positive, but uneven p orbitals, which aren't counted, often outweigh it.", "The gradient at Ir is less sure than the known error says.", "The gradient at Ni1, Ni2 and Ni3 is less sure than the known error says. In our repeats of gradients over 0.3 × 10²¹ V/m² that passed our other checks, our DFT code's and VASP's sizes differed by over a quarter at 17 of 48 sites of Ni, against 4% of the sites of most other elements.", "At Ni1, Ni2, Ni3 and Ga, a coarser mesh of k-points may change the gradient by up to a quarter, or by 0.04 × 10²¹ V/m² where it is small."]}, "run_times": {"this_property": ["Our DFT code, r²SCAN single point with electric field gradients (20 atoms, 840 k-points, spin-polarised): 7.0 min on 16 vCPUs (Intel Xeon).", "Our DFT code, r²SCAN single point with electric field gradients on a coarser k-mesh as a check (20 atoms, 360 k-points, spin-polarised): 3.0 min on 16 vCPUs (Intel Xeon).", "Our DFT code, r²SCAN single point (20 atoms, 360 k-points, spin-polarised): 1.9 min on 16 vCPUs (AMD EPYC).", "Together these used 3.2 vCPU-hours."]}}